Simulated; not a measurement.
{"formula": "V4Mo3Ru", "space_group": "P4/mmm", "property": "electric field gradients and quadrupole couplings", "method": {"name": "r²SCAN", "program": "dft", "known_error": "In our tests on 74 crystals, 83 quadrupole couplings of various elements lay typically 10% from the measured ones, and within 25% four times in five, though small ones can be far off."}, "notes": ["The gradients are for atoms at rest. Vzz is the tensor's principal value of largest size. A coupling is the size of eQVzz/h, for the isotope's tabulated quadrupole moment Q (Stone, IAEA, INDC(NDS)-0833, 2021). A site's number counts its element's sites in the structure's order."], "caution": "Some of these results are doubtful; see the notes after them.", "structure": {"cell": {"a": 4.299, "c": 6.07}, "sites": [["V", "4i", 0, 0.5, 0.2512], ["Mo", "1a", 0, 0, 0], ["Mo", "1b", 0, 0, 0.5], ["Mo", "1c", 0.5, 0.5, 0], ["Ru", "1d", 0.5, 0.5, 0.5]], "relaxed_in": "r²SCAN", "starting_structure": "a guess, made by putting other elements into another crystal's structure, and relaxing or resizing it with learned potentials"}, "values": {"sites": {"V": {"Vzz_1e21_V_per_m2": 0.17, "asymmetry": 0.51, "Vzz_axis": "at right angles to c", "isotope": "51V", "quadrupole_coupling_size_MHz": 0.218, "highest_NQR_line_MHz": 0.045}, "Mo1": {"Vzz_1e21_V_per_m2": null}, "Mo2": {"Vzz_1e21_V_per_m2": -4.7, "asymmetry": 0.0, "isotope": "95Mo", "quadrupole_coupling_size_MHz": 2.5, "highest_NQR_line_MHz": 0.751}, "Mo3": {"Vzz_1e21_V_per_m2": 4.64, "asymmetry": 0.0, "isotope": "95Mo", "quadrupole_coupling_size_MHz": 2.47, "highest_NQR_line_MHz": 0.74}, "Ru": {"Vzz_1e21_V_per_m2": 0.36, "asymmetry": 0.0, "isotope": "101Ru", "quadrupole_coupling_size_MHz": 3.99, "highest_NQR_line_MHz": 1.2}}}, "ground_state": {"method": "r²SCAN", "program": "dft", "energy_above_hull_meV_per_atom": 0, "magnetic_order": "none"}, "notes_on_the_results": {"notes": ["In 10²¹ V/m², Vzz comes out as +0.17 (asymmetry 0.00) at Mo1. That isn't given as a value, since it changes much with the k-points.", "At V, a coarser mesh of k-points changes the gradient by 15%.", "By Löwdin's projections, V's d orbitals hold 3.88 electrons, and dxy + dx²−y² − (dxz + dyz)/2 − dz² is +0.08, with z along the axis of Vzz. These counts move charge from anions to cations, so they compare only between sites with like neighbours, and to about 0.03 electron. A positive imbalance makes Vzz more positive, but uneven p orbitals, which aren't counted, often outweigh it.", "At Mo2, Mo3 and Ru, a coarser mesh of k-points may change the gradient by up to a quarter, or by 0.04 × 10²¹ V/m² where it is small."]}, "run_times": {"this_property": ["r²SCAN single point with electric field gradients (8 atoms, 3,528 k-points): 13 s on 16 vCPUs (AMD EPYC).", "r²SCAN single point with electric field gradients (8 atoms, 1,694 k-points): 24 s on 4 vCPUs (AMD EPYC).", "r²SCAN single point (8 atoms, 768 k-points): 16 s on 4 vCPUs (AMD EPYC).", "Together these used 6.1 vCPU-minutes."]}}